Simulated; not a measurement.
{"formula": "Y2Cu2O2SeS", "space_group": "P4mm", "property": "Seebeck coefficient against doping and temperature", "of": {"carriers": "holes"}, "method": {"name": "Boltzmann equation at a constant relaxation time, on HSE06's bands with spin–orbit coupling, as our own script fitted them to its levels and r²SCAN's", "program": "The DFT code and BoltzTraP2 26.3.1", "known_error": "In our only tests with gaps over 1 eV in r²SCAN, on three oxides and TiCoSb, whose gaps reach 2.2 eV, it fell short of all 14 measured coefficients, typically by a third. Our checks add no k-points between the lines that a note describes, so a value can occasionally be off by several times what they show, above all where many bands cross near an edge, as in a supercell."}, "notes": ["Each mass is that of one parabolic band with as many holes and the same conductivity or Seebeck coefficient.", "The values without an axis are for grains of all orientations side by side.", "While one sign of carrier conducts, the coefficient depends on how the relaxation time changes with energy, and not on its length. The second set of values has scattering in proportion to the density of states, which in doped crystals missed measurements by more, nearly always falling short, and sometimes had the wrong sign.", "The highest power factor is sought among the dopings of 10¹⁷ to 10²¹ per cm³ that give the coefficient the carriers' own sign, and leave the Fermi level within 0.5 eV of the gap.", "Doping only moves the Fermi level in the static crystal's bands, which is crude at 10²¹ per cm³. Phonon drag and polarons are left out, and whether the crystal can be so doped or so heated isn't calculated.", "The remaining notes are on the crystal's structure and ground state.", "r²SCAN puts Cu's and Ag's filled d levels too high, so such a compound's gap is typically 0.6 to 1.1 eV too narrow, and can close."], "values": {"net_doping_per_cm3": [1e+18, 1e+19, 1e+20, 1e+21], "seebeck_coefficient_microvolt_per_K": {"300 K": [550, 357, 193, 71], "600 K": [680, 482, 291, 124], "900 K": [738, 540, 344, 160]}, "seebeck_coefficient_with_scattering_by_density_of_states_microvolt_per_K": {"300 K": [433, 241, 93, 38], "600 K": [574, 377, 196, 81], "900 K": [656, 458, 268, 118]}, "seebeck_coefficient_by_axis_microvolt_per_K": {"a": {"300 K": [553, 360, 196, 74], "600 K": [685, 487, 295, 127], "900 K": [741, 543, 347, 161]}, "c": {"300 K": [529, 335, 162, 17], "600 K": [626, 428, 235, 66], "900 K": [688, 490, 295, 130]}}, "conductivity_over_relaxation_time_1e18_per_ohm_m_s": {"300 K": [0.03, 0.3, 2.8, 23], "600 K": [0.025, 0.25, 2.4, 21], "900 K": [0.022, 0.22, 2.2, 20]}, "conductivity_over_relaxation_time_by_axis_1e18_per_ohm_m_s": {"a": {"300 K": [0.04, 0.4, 3.7, 32], "600 K": [0.034, 0.34, 3.4, 30], "900 K": [0.031, 0.31, 3.1, 29]}, "c": {"300 K": [0.0099, 0.097, 0.85, 3.7], "600 K": [0.006, 0.06, 0.55, 3.0], "900 K": [0.0041, 0.041, 0.39, 2.7]}}, "fermi_level_below_the_valence_band_top_eV": {"300 K": [-0.09, -0.03, 0.05, 0.17], "600 K": [-0.26, -0.14, -0.01, 0.16], "900 K": [-0.45, -0.27, -0.09, 0.13]}, "conductivity_mass_in_electron_masses": {"300 K": [0.94, 0.95, 1.0, 1.2], "600 K": [1.1, 1.1, 1.2, 1.3], "900 K": [1.3, 1.3, 1.3, 1.4]}, "seebeck_mass_in_electron_masses": {"300 K": [1.6, 1.6, 1.9, 2.4], "600 K": [2.1, 2.1, 2.2, 2.3], "900 K": [2.2, 2.2, 2.2, 2.2]}, "highest_power_factor_over_relaxation_time_1e10_W_per_m_K2_s": {"300 K": 13, "600 K": 33, "900 K": 51}, "doping_at_that_power_factor_per_cm3": {"300 K": 4e+20, "600 K": 7e+20, "900 K": 1e+21}, "seebeck_coefficient_at_that_power_factor_microvolt_per_K": {"300 K": 115, "600 K": 149, "900 K": 163}, "gap_of_these_bands_eV": 2.49}, "structure": {"cell": {"a": 3.842, "c": 8.544}, "sites": [["Y", "1a", 0, 0, 0], ["Y", "1b", 0.5, 0.5, 0.2635], ["Cu", "2c", 0.5, 0, 0.6544], ["O", "2c", 0.5, 0, 0.1316], ["Se", "1a", 0, 0, 0.46], ["S", "1b", 0.5, 0.5, 0.8146]], "relaxed_in": "r²SCAN", "starting_structure": "a calculated one from the Open Quantum Materials Database"}, "ground_state": {"method": "r²SCAN", "program": "dft", "energy_above_hull_meV_per_atom": 42, "magnetic_order": "none"}, "notes_on_the_results": {"notes": ["The bands are r²SCAN's, corrected by a fit to HSE06's own levels at 44 k-points. Near the edges the fit misses a point that is left out of it by about 2 meV, on average.", "The bands have a gap of 2.49 eV, against a gap of 1.83 eV in r²SCAN with spin–orbit coupling.", "Within 0.3 eV of their top, the valence bands have maxima at Γ (one valley) and at Γ (one valley, 0.09 eV lower).", "The sums count the calculated bands' states within 1.2 eV of the band edges, with BoltzTraP2's limit on the Fermi function's argument (fd._FD_XMAX) set to 60. For the second set, our script finds the mean squared velocity at each energy in bins of 0.005 meV, on up to eight randomly shifted k-meshes.", "BoltzTraP2 interpolated the bands from 417 k-points that symmetry leaves distinct, and misses further points near the edges by about 1 meV. The crystal's lattice planes lie up to 8.5 Å apart, so each k-point near a band edge was put on a line of 12 across the zone, at right angles to those planes. As a check, the sums were repeated with lines of half as many, and with a Fourier series that is smoother from one line to the next, each time with other random shifts. That changes the given tables of Seebeck coefficients and conductivities by 1% or less, with a coefficient's size taken as at least 86 μV/K and at most 500."]}, "run_times": {"this_property": ["r²SCAN+SOC single point with band energies, 4 runs (8 atoms, 72 k-points): from 9 s (bands at 49 k-points) to 24 s (bands at 61 k-points) on 16 vCPUs (Intel Xeon), summing to 70 s.", "r²SCAN+SOC single point with band energies, 2 runs (8 atoms, 72 k-points): 21 s (bands at 10 k-points) and 26 s (bands at 14 k-points) on 4 vCPUs (Intel Xeon).", "Gaussian-process model of a hybrid's correction to the bands, 3 runs: 2 s each on 4 vCPUs (Intel Xeon), summing to 6 s.", "HSE06+SOC single point with band energies, 2 runs (8 atoms, 36 k-points, light settings): 61 s (bands at 19 k-points) and 1.7 min (bands at 15 k-points) on 16 vCPUs (Intel Xeon).", "r²SCAN+SOC single point with band energies, 2 runs (8 atoms, 72 k-points): 44 s (bands at 127 k-points) and 46 s (bands at 126 k-points) on 16 vCPUs (Intel Xeon).", "BoltzTraP2, band interpolation and Boltzmann transport, 3 runs (8 atoms, 12 bands): from 15 s (309 irreducible k-points) to 25 s (417 irreducible k-points) on 4 vCPUs (AMD EPYC), summing to 61 s.", "BoltzTraP2, band interpolation and search for valleys (8 atoms, 12 bands, 170 irreducible k-points): 4 s on 4 vCPUs (AMD EPYC).", "Together these used 93 vCPU-minutes."]}}